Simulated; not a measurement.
{"formula": "Pd4Pt3Ag2", "space_group": "C2/m", "property": "Bader charges", "method": {"name": "r²SCAN, with Bader's analysis of the density", "program": "our DFT code", "known_error": "In our tests on over 100 crystals, our DFT code's and VASP's mean charges of an element differed by 0.01 e in the median, and by about 0.3 e at most, in perchlorates, where our DFT code's match a calculation with all the electrons."}, "notes": ["A Bader charge is not an oxidation state: in a salt it's usually smaller, and in an alloy it also counts how the atoms share the space.", "Our own script averages the atoms' charges, and gives any maximum of the density on a bond between two like atoms of a non-metal or metalloid to those atoms.", "Electrons between the atoms, as in an electride, count as an atom's unless the density has a maximum there.", "The values leave out spin–orbit coupling."], "caution": "The crystal's structure or ground state is in some doubt; see the notes after the results.", "values": {"mean_charges_e": {"Pd": 0.06, "Pt": -0.23, "Ag": 0.22}, "mean_basin_volumes_Å3": {"Pd": 14.7, "Pt": 17.2, "Ag": 14.4}}, "structure": {"cell": {"a": 14.527, "b": 2.754, "c": 7.727, "beta": 115.52}, "sites": [["Pd", "4i", 0.1854, 0, 0.3317], ["Pd", "4i", 0.4817, 0, 0.6723], ["Pt", "2a", 0, 0, 0], ["Pt", "4i", 0.1463, 0, 0.6573], ["Ag", "4i", 0.3328, 0, 0.0013]], "relaxed_in": "r²SCAN", "starting_structure": "a calculated one from the Alexandria database"}, "ground_state": {"method": "r²SCAN", "program": "our DFT code", "energy_above_hull_meV_per_atom": 68, "magnetic_order": "ferromagnetic", "kind_of_order_is_decided_in_this_method": false}, "notes_on_the_results": {"notes": ["The remaining notes are on the crystal's structure and ground state.", "The magnetic order is undecided, since the lowest states are too close to rank with confidence. DFT often gives a metal weak moments that the real one lacks, so this one's may not be real.", "The moments vanish in a run with spin–orbit coupling, so the magnetic order that is given may exist only without it."]}, "run_times": {"this_property": ["Our DFT code, r²SCAN single point with Bader charges (9 atoms, 648 k-points, spin-polarised): 51 s on 16 vCPUs (AMD EPYC)."]}}